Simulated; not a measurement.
{"formula": "In2SiTe6", "space_group": "C2/c", "property": "effective masses", "method": {"name": "r²SCAN+rVV10 without spin–orbit coupling or phonons, as the bare bands' conductivity masses, averaged over each edge's carriers at 300 K", "program": "The DFT code and BoltzTraP2 26.3.1", "known_error": "In our tests against HSE06 with spin–orbit coupling, r²SCAN's mean masses were 8% off for the electrons of 12 semiconductors and 13% off for the holes of nine, which were mostly too light."}, "notes": ["A carrier's mass is the harmonic mean over directions.", "The distance to the next band is the least at one k-point, among the states within 0.1 eV of the edge.", "Coordinates of k are in the reciprocal axes of the conventional cell.", "The remaining notes are on the crystal's structure and ground state.", "Without spin–orbit coupling, a narrow gap in r²SCAN+rVV10 of a compound of Sb, Te, Hg or Tl can be too wide as well as too narrow."], "structure": {"cell": {"a": 14.443, "b": 13.698, "c": 7.858, "beta": 119.9}, "sites": [["In", "8f", 0.2024, 0.1084, 0.4513], ["Si", "4e", 0, 0.356, 0.25], ["Te", "8f", 0.0827, 0.0578, 0.6365], ["Te", "8f", 0.1176, 0.4469, 0.5633], ["Te", "8f", 0.1325, 0.2655, 0.1828]], "relaxed_in": "r²SCAN+rVV10", "starting_structure": "a calculated one from the Alexandria database"}, "values": {"electron_mass_mₑ": 0.62, "electron_masses_by_direction_mₑ": {"at 4° from a": 0.29, "along b": 1.1, "at 4° from the normal to the ab plane": 2.2}, "electron_density_of_states_mass_mₑ": 1.5, "effective_density_of_conduction_states_at_300_K_per_cm3": 4.5e+19, "conduction_bottom_at": "near k = (0.59, 0, −0.24)", "distance_to_the_next_conduction_band_eV": 0.11, "hole_mass_mₑ": 1.2, "hole_masses_by_direction_mₑ": {"at 27° from the normal to the ab plane": 0.67, "along b": 1.5, "at 7° from [10−1]": 3.4}, "hole_density_of_states_mass_mₑ": 2.1, "effective_density_of_valence_states_at_300_K_per_cm3": 7.5e+19, "valence_top_at": "near k = (0.81, 0, 0.1)", "distance_to_the_next_valence_band_eV": 0.11}, "ground_state": {"method": "r²SCAN+rVV10", "program": "dft", "energy_above_hull_meV_per_atom": 121, "magnetic_order": "none"}, "run_times": {"this_property": ["r²SCAN+rVV10 single point with band energies, 7 runs (18 atoms, 36 k-points): from 10 s (bands at 2 k-points) to 71 s (bands at 320 k-points) on 16 vCPUs (AMD EPYC), summing to 5.1 min.", "BoltzTraP2, band interpolation and Boltzmann transport (18 atoms, 8 bands, 490 irreducible k-points): 14 s on 4 vCPUs (AMD EPYC).", "Together these used 82 vCPU-minutes."]}}